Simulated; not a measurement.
{"formula": "CsRbGeOSeS", "space_group": "C2/m", "property": "relaxed structure and formation energy", "method": {"name": "r²SCAN+rVV10", "program": "dft"}, "notes": ["A learned potential took the relaxation's first steps, and DFT finished it. No distortion of lower symmetry was looked for, except any that an order of spins or orbitals brings, so the crystal may be unstable against one.", "The hull is built from a list of measured and predicted phases of these elements, in the same method. Most of those were relaxed by a learned potential and then loosely by DFT, which in a few left the potential's cell as it was.", "Our list of phases has no other structure of this formula, so none was compared.", "The gap in r²SCAN+rVV10 is typically 20 to 30% too narrow, by our tests."], "structure": {"cell": {"a": 14.338, "b": 6.925, "c": 9.666, "beta": 129.78}, "sites": [["Cs", "4i", 0.0653, 0, 0.296], ["Rb", "4i", 0.3243, 0, 0.2162], ["Ge", "4i", 0.3936, 0, 0.8334], ["O", "4g", 0, 0.3163, 0], ["Se", "4i", 0.2124, 0, 0.7782], ["S", "4i", 0.3865, 0, 0.6042]], "relaxed_in": "r²SCAN+rVV10", "before_relaxation": {"source": "a calculated one from the Open Quantum Materials Database", "space_group": "C2/m", "cell": {"a": 14.35, "b": 7.012, "c": 9.742, "beta": 128.06}, "sites": [["Cs", "4i", 0.0733, 0, 0.3152], ["Rb", "4i", 0.3209, 0, 0.212], ["Ge", "4i", 0.3968, 0, 0.8373], ["O", "4g", 0, 0.3156, 0], ["Se", "4i", 0.2149, 0, 0.7837], ["S", "4i", 0.3927, 0, 0.6106]]}}, "values": {"formation_energy_eV_per_atom": -1.397, "energy_above_hull_meV_per_atom": 21, "cohesive_energy_eV_per_atom": 3.78, "band_gap_eV": 3.02, "gap_is_direct": false, "least_direct_gap_eV": 3.08, "density_g_per_cm3": 3.76, "volume_Å3_per_atom": 30.73, "magnetic_order": "none", "dimensions_of_bonding": 3, "is_polar": false, "nearest_neighbours_Å": {"Ge–O": 1.84, "Ge–S": 2.15, "Ge–Se": 2.29, "Cs–O": 3.23, "Rb–S": 3.25}, "neighbours": {"Cs": "2 O at 3.23 Å, 3 S at 3.54 Å and 2 Se at 3.57 and 3.69 Å", "Rb": "2 S at 3.25 and 3.32 Å and 3 Se (1 at 3.44 and 2 at 3.51 Å) [RbS₂Se₃ square pyramid]", "Ge": "2 O at 1.84 Å (87° apart), 1 S at 2.15 Å and 1 Se at 2.29 Å [GeO₂SSe tetrahedron, angles 87 to 117°]", "O": "2 Ge at 1.84 Å (93° apart) and 2 Cs at 3.23 Å", "Se": "1 Ge at 2.29 Å, 3 Rb (1 at 3.44 and 2 at 3.51 Å) and 2 Cs at 3.57 and 3.69 Å", "S": "1 Ge at 2.15 Å, 2 Rb at 3.25 and 3.32 Å and 3 Cs at 3.54 Å"}, "shortest_distances_of_other_pairs_Å": {"Ge–Ge": 2.67, "Cs–Ge": 3.85}, "lowest_mixture_of_other_formulas": [{"formula": "Cs4GeSe4", "space_group": "P-43n", "share_of_atoms": 0.292, "formation_energy_eV_per_atom": -1.231, "structure_is_by_analogy": true}, {"formula": "Rb2Ge4O9", "space_group": "P-3c1", "share_of_atoms": 0.278, "formation_energy_eV_per_atom": -1.973, "structure_is_from": "the Materials Project"}, {"formula": "CsRbGeS3", "space_group": "C2/m", "share_of_atoms": 0.222, "formation_energy_eV_per_atom": -1.147, "structure_is_from": "OQMD"}, {"formula": "Rb4GeS4", "space_group": "P-43n", "share_of_atoms": 0.125, "formation_energy_eV_per_atom": -1.255, "structure_is_by_analogy": true}, {"formula": "Rb4GeSe4", "space_group": "P-43n", "share_of_atoms": 0.083, "formation_energy_eV_per_atom": -1.191, "structure_is_by_analogy": true}], "energy_above_that_mixture_meV_per_atom": 21}, "notes_on_the_results": {"notes": ["Through its 2 O, 1 Se and 1 S, Ge shares an edge with 1 Ge. That count leaves out Cs and Rb.", "The formation energy is relative to bcc Cs, bcc Rb, diamond Ge, O₂ molecules, trigonal Se and orthorhombic S₈.", "No moments survive from a start with parallel spins.", "The band gap is indirect, from the zone-boundary point k = (1, 0, −0.5) to Γ. The least direct gap lies at Γ. Here k is in the reciprocal axes of the conventional cell."], "on_the_method": {"known_error": "On compounds with a large volume per atom in our tests, it missed measured formation enthalpies by 0.06 eV per atom and volumes by 1.7% on average. Its competing phases and elements may have used any of our builds. Put on one zero, their energies agreed within 0.13 meV per atom in nine of ten, but about one magnetic run in fifty ended in another state."}}, "run_times": {"relaxation_and_ground_state": ["The learned potential PET-MAD, first guess at the structure, which DFT may not use (12 atoms): 11 s on 4 vCPUs (Intel Xeon).", "r²SCAN+rVV10 single point (12 atoms, 24 k-points, spin-polarised): 13 s on 4 vCPUs (AMD EPYC).", "r²SCAN+rVV10 single point (12 atoms, 120 k-points): 9 s on 16 vCPUs (AMD EPYC).", "r²SCAN+rVV10 relaxation (12 atoms, 24 k-points, 6 steps): 9 s on 16 vCPUs (AMD EPYC).", "r²SCAN+rVV10 single point with band energies (12 atoms, 30 k-points, bands at 62 k-points): 10 s on 16 vCPUs (Intel Xeon).", "r²SCAN+rVV10 single point with band energies (12 atoms, 30 k-points, bands at 18 k-points): 16 s on 4 vCPUs (AMD EPYC).", "Together these used 10 vCPU-minutes."]}}